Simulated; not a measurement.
{"formula": "Mg4Ag2Al", "space_group": "R-3m", "property": "relaxed structure and formation energy", "method": {"name": "r²SCAN", "program": "dft", "known_error": "On alloys and other crystals with few anions or none in our tests, it missed measured formation enthalpies by 0.05 eV per atom and volumes by 1.5% on average. Its competing phases and elements may have used any of our builds. Put on one zero, their energies agreed within 0.13 meV per atom in nine of ten, but about one magnetic run in fifty ended in another state."}, "notes": ["A learned potential took the relaxation's first steps, and DFT finished it. No distortion of lower symmetry was looked for, except any that an order of spins or orbitals brings, so the crystal may be unstable against one.", "The hull is built from a list of measured and predicted phases of these elements, in the same method. Most of those were relaxed by a learned potential and then loosely by DFT, which in a few left the potential's cell as it was.", "In our tests the cohesive energies of 22 transition metals missed by 0.4 eV per atom on average, and a compound carries its elements' errors in proportion.", "The states at the Fermi level are averaged over about 0.1 eV.", "A label such as Mg1 counts that element's sites, in the structure's order.", "The formation energy is relative to hcp Mg, fcc Ag and fcc Al.", "Our list of phases has no other structure of this formula, so none was compared."], "structure": {"cell": {"a": 4.651, "c": 22.248}, "sites": [["Mg", "6c", 0, 0, 0.1309], ["Mg", "6c", 0, 0, 0.3858], ["Ag", "6c", 0, 0, 0.2562], ["Al", "3a", 0, 0, 0]], "relaxed_in": "r²SCAN", "before_relaxation": {"source": "a calculated one from the Alexandria database", "space_group": "R-3m", "cell": {"a": 4.675, "c": 22.592}, "sites": [["Mg", "6c", 0, 0, 0.1308], ["Mg", "6c", 0, 0, 0.3852], ["Ag", "6c", 0, 0, 0.2556], ["Al", "3a", 0, 0, 0]]}}, "values": {"formation_energy_eV_per_atom": -0.069, "energy_above_hull_meV_per_atom": 82, "cohesive_energy_eV_per_atom": 2.38, "band_gap_eV": 0.0, "states_at_fermi_level_per_eV_per_atom": 0.32, "unenhanced_sommerfeld_coefficient_mJ_per_K2_per_mol_of_atoms": 0.75, "density_g_per_cm3": 4.06, "volume_Å3_per_atom": 19.85, "magnetic_order": "none", "dimensions_of_bonding": 3, "is_polar": false, "nearest_neighbours_Å": {"Mg–Ag": 2.74, "Mg–Al": 2.91}, "neighbours": {"Mg1": "4 Ag (1 at 2.79 and 3 at 2.94 Å), 1 Al at 2.91 Å and 6 Mg (3 at 3.12 and 3 at 3.20 Å)", "Mg2": "4 Ag (3 at 2.74 and 1 at 2.88 Å), 3 Al at 2.93 Å and 3 Mg at 3.20 Å", "Ag": "8 Mg at 2.74 to 2.94 Å and 3 Al at 3.19 Å", "Al": "8 Mg (2 at 2.91 and 6 at 2.93 Å) and 6 Ag at 3.19 Å"}, "lowest_mixture_of_other_formulas": [{"formula": "Mg3Ag2Al", "space_group": "Fd-3m", "share_of_atoms": 0.713, "formation_energy_eV_per_atom": -0.174, "structure_is_by_analogy": true}, {"formula": "Mg26Ag7", "space_group": "Fm-3", "share_of_atoms": 0.227, "formation_energy_eV_per_atom": -0.117, "structure_is_from": "the Materials Project"}, {"formula": "Mg3Al2", "space_group": "P4_132", "share_of_atoms": 0.06, "formation_energy_eV_per_atom": -0.018, "structure_is_from": "OQMD"}], "energy_above_that_mixture_meV_per_atom": 82}, "notes_on_the_results": {"notes": ["No moments survive from a start with parallel spins."]}, "run_times": {"relaxation_and_ground_state": ["The learned potential PET-MAD, first guess at the structure, which DFT may not use (7 atoms): 15 s on 4 vCPUs (AMD EPYC).", "r²SCAN single point, 4 runs (7 atoms): from 10 s (108 k-points, spin-polarised) to 16 s (256 k-points, spin-polarised, light settings) on 4 vCPUs, summing to 52 s.", "r²SCAN relaxation (7 atoms, 256 k-points, 6 steps): 12 s on 4 vCPUs (AMD EPYC).", "r²SCAN relaxation (7 atoms, 864 k-points, 5 steps): 9 s on 16 vCPUs (AMD EPYC).", "r²SCAN single point with band energies (7 atoms, 392 k-points, bands at 154 k-points): 26 s on 4 vCPUs (Intel Xeon).", "Together these used 9.4 vCPU-minutes."]}}